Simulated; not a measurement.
{"series": "A free film of α-PbO₂-type (Pbcn) SnO2 with (100) faces, at its crystal's own lattice, bare", "what_changes": "the thickness", "about": "These values are gathered from the members' own records, and the series may have further members that aren't given here. A pair of members is compared in the methods that have both. The methods disagree on it if two put it in opposite orders, each by more than any stated margin, and it's otherwise too close to tell if one is within that margin. Signs are counted likewise. A percentage is null where the mean size is within the margin. Agreement between methods doesn't show that they're right.", "quantities": [{"quantity": "the mean surface energy of its two faces, in J/m²", "methods_and_checks": ["Single points, in VASP unless another code is named, on r²SCAN+rVV10 structures that the learned potential PET-MAD searched, at 0 K with static nuclei. One-shot HSE06 is HSE06's energy and levels on r²SCAN+rVV10's orbitals, without self-consistency. r²SCAN+rVV10's bare surface energies, as means over Wulff shapes, against 17 measured on oxides, nearly all by calorimetry on powders: 28% off on average (our mark is 25%), and 7 are too large in size; the changes between them are 79% off (mark 50%), and 37 of 49 go the right way. This missed our marks. The measurements disagree too: monoclinic ZrO2 has 3.45 J/m² by its heat of solution (Radha et al., 2009), and 1.93 by that of adsorbing water (Drazin and Castro, 2015). r²SCAN+rVV10's shifts of the outer atoms, against 18 from diffraction on TiO2, Al2O3, MgO and ZnO: 64% off on average (our mark is 40%), and 12 are too large in size; 16 of 18 have the right sign. This missed our marks. A search with twice the effort, from another seed, found a lower form, by over 0.02 J/m², in 0 of 40 bare films that keep their phase. The largest gain was 0.00 J/m², or 0% of their mean surface energy. The records give the forms so found, but a film with no such start may have missed as much."], "members": [{"member": "2 layers", "r²SCAN+rVV10": 2.042, "r²SCAN": 1.832, "PBEsol": 1.63, "LDA": 1.852, "one-shot HSE06": 1.707, "HSE06": 1.692}, {"member": "3 layers", "r²SCAN+rVV10": 2.118, "r²SCAN": 1.896, "PBEsol": 1.698, "LDA": 1.919, "one-shot HSE06": 1.775, "HSE06": 1.759}, {"member": "4 layers", "r²SCAN+rVV10": 2.145, "r²SCAN": 1.918, "PBEsol": 1.72, "LDA": 1.942, "one-shot HSE06": 1.797}, {"member": "6 layers", "r²SCAN+rVV10": 2.148, "r²SCAN": 1.918, "PBEsol": 1.721, "LDA": 1.941, "one-shot HSE06": 1.799}, {"member": "8 layers", "r²SCAN+rVV10": 2.149, "r²SCAN": 1.92, "PBEsol": 1.724, "LDA": 1.937, "one-shot HSE06": 1.798}, {"member": "10 layers", "r²SCAN+rVV10": 2.148, "r²SCAN": 1.914, "PBEsol": 1.716, "LDA": 1.945, "one-shot HSE06": 1.798}], "agreement": {"margin": 0.02, "all methods": {"on_each_member's_sign": {"agree": 6, "disagree": 0}, "on_each_pair's_order": {"agree": 7, "disagree": 0, "too_close_to_tell": 8}}, "r²SCAN against r²SCAN+rVV10": {"on_each_member's_sign": {"agree": 6, "disagree": 0}, "on_each_pair's_order": {"agree": 8, "disagree": 0, "too_close_to_tell": 7}, "mean_difference": -0.225, "mean_absolute_difference_as_percent_of_the_mean_size": 10.6, "mean_absolute_difference_in_changes_between_members_as_percent_of_their_mean_size": 23.2}, "PBEsol against r²SCAN+rVV10": {"on_each_member's_sign": {"agree": 6, "disagree": 0}, "on_each_pair's_order": {"agree": 8, "disagree": 0, "too_close_to_tell": 7}, "mean_difference": -0.424, "mean_absolute_difference_as_percent_of_the_mean_size": 19.9, "mean_absolute_difference_in_changes_between_members_as_percent_of_their_mean_size": 19.3}, "LDA against r²SCAN+rVV10": {"on_each_member's_sign": {"agree": 6, "disagree": 0}, "on_each_pair's_order": {"agree": 8, "disagree": 0, "too_close_to_tell": 7}, "mean_difference": -0.202, "mean_absolute_difference_as_percent_of_the_mean_size": 9.5, "mean_absolute_difference_in_changes_between_members_as_percent_of_their_mean_size": 21.3}, "one-shot HSE06 against r²SCAN+rVV10": {"on_each_member's_sign": {"agree": 6, "disagree": 0}, "on_each_pair's_order": {"agree": 9, "disagree": 0, "too_close_to_tell": 6}, "mean_difference": -0.346, "mean_absolute_difference_as_percent_of_the_mean_size": 16.3, "mean_absolute_difference_in_changes_between_members_as_percent_of_their_mean_size": 16.2}, "HSE06 against r²SCAN+rVV10": {"on_each_member's_sign": {"agree": 2, "disagree": 0}, "on_each_pair's_order": {"agree": 1, "disagree": 0}, "mean_difference": -0.354, "mean_absolute_difference_as_percent_of_the_mean_size": 17.0, "mean_absolute_difference_in_changes_between_members_as_percent_of_their_mean_size": 11.8}}}, {"quantity": "the film's energy over the compound's usual crystal, in meV per cation", "methods_and_checks": ["Single points, in VASP unless another code is named, on r²SCAN+rVV10 structures that the learned potential PET-MAD searched, at 0 K with static nuclei. One-shot HSE06 is HSE06's energy and levels on r²SCAN+rVV10's orbitals, without self-consistency. r²SCAN+rVV10's bare surface energies, as means over Wulff shapes, against 17 measured on oxides, nearly all by calorimetry on powders: 28% off on average (our mark is 25%), and 7 are too large in size; the changes between them are 79% off (mark 50%), and 37 of 49 go the right way. This missed our marks. The measurements disagree too: monoclinic ZrO2 has 3.45 J/m² by its heat of solution (Radha et al., 2009), and 1.93 by that of adsorbing water (Drazin and Castro, 2015). r²SCAN+rVV10's shifts of the outer atoms, against 18 from diffraction on TiO2, Al2O3, MgO and ZnO: 64% off on average (our mark is 40%), and 12 are too large in size; 16 of 18 have the right sign. This missed our marks. A search with twice the effort, from another seed, found a lower form, by over 0.02 J/m², in 0 of 40 bare films that keep their phase. The largest gain was 0.00 J/m², or 0% of their mean surface energy. The records give the forms so found, but a film with no such start may have missed as much."], "members": [{"member": "2 layers", "r²SCAN+rVV10": 1951.0, "r²SCAN": 1764.0, "PBEsol": 1566.7, "LDA": 1768.7, "one-shot HSE06": 1656.3, "HSE06": 1641.9}, {"member": "3 layers", "r²SCAN+rVV10": 1361.9, "r²SCAN": 1232.7, "PBEsol": 1100.7, "LDA": 1233.1, "one-shot HSE06": 1166.3, "HSE06": 1156.1}, {"member": "4 layers", "r²SCAN+rVV10": 1044.2, "r²SCAN": 947.2, "PBEsol": 846.7, "LDA": 944.7, "one-shot HSE06": 900.0}, {"member": "6 layers", "r²SCAN+rVV10": 710.8, "r²SCAN": 648.3, "PBEsol": 578.7, "LDA": 642.0, "one-shot HSE06": 620.3}, {"member": "8 layers", "r²SCAN+rVV10": 543.6, "r²SCAN": 499.2, "PBEsol": 445.4, "LDA": 489.7, "one-shot HSE06": 479.9}, {"member": "10 layers", "r²SCAN+rVV10": 443.0, "r²SCAN": 408.4, "PBEsol": 363.3, "LDA": 400.7, "one-shot HSE06": 395.9}], "agreement": {"margin": 3.0, "all methods": {"on_each_member's_sign": {"agree": 6, "disagree": 0}, "on_each_pair's_order": {"agree": 15, "disagree": 0}}, "r²SCAN against r²SCAN+rVV10": {"on_each_member's_sign": {"agree": 6, "disagree": 0}, "on_each_pair's_order": {"agree": 15, "disagree": 0}, "mean_difference": -92.5, "mean_absolute_difference_as_percent_of_the_mean_size": 9.2, "mean_absolute_difference_in_changes_between_members_as_percent_of_their_mean_size": 10.2}, "PBEsol against r²SCAN+rVV10": {"on_each_member's_sign": {"agree": 6, "disagree": 0}, "on_each_pair's_order": {"agree": 15, "disagree": 0}, "mean_difference": -192.0, "mean_absolute_difference_as_percent_of_the_mean_size": 19.0, "mean_absolute_difference_in_changes_between_members_as_percent_of_their_mean_size": 20.1}, "LDA against r²SCAN+rVV10": {"on_each_member's_sign": {"agree": 6, "disagree": 0}, "on_each_pair's_order": {"agree": 15, "disagree": 0}, "mean_difference": -95.9, "mean_absolute_difference_as_percent_of_the_mean_size": 9.5, "mean_absolute_difference_in_changes_between_members_as_percent_of_their_mean_size": 9.3}, "one-shot HSE06 against r²SCAN+rVV10": {"on_each_member's_sign": {"agree": 6, "disagree": 0}, "on_each_pair's_order": {"agree": 15, "disagree": 0}, "mean_difference": -139.0, "mean_absolute_difference_as_percent_of_the_mean_size": 13.8, "mean_absolute_difference_in_changes_between_members_as_percent_of_their_mean_size": 16.3}, "HSE06 against r²SCAN+rVV10": {"on_each_member's_sign": {"agree": 2, "disagree": 0}, "on_each_pair's_order": {"agree": 1, "disagree": 0}, "mean_difference": -257.0, "mean_absolute_difference_as_percent_of_the_mean_size": 15.5, "mean_absolute_difference_in_changes_between_members_as_percent_of_their_mean_size": 17.5}}}, {"quantity": "the film's gap, in eV", "methods_and_checks": ["Single points, in VASP unless another code is named, on r²SCAN+rVV10 structures that the learned potential PET-MAD searched, at 0 K with static nuclei. One-shot HSE06 is HSE06's energy and levels on r²SCAN+rVV10's orbitals, without self-consistency. The crystals' ionisation energies in HSE06, one-shot or self-consistent, against 9 from photoemission on oxides and GaN: 7% off on average (our mark is 10%), and 3 are too large in size; the changes between them are 71% off (mark 50%), and 24 of 27 go the right way. This missed our marks. A search with twice the effort, from another seed, found a lower form, by over 0.02 J/m², in 0 of 40 bare films that keep their phase. The largest gain was 0.00 J/m², or 0% of their mean surface energy. The records give the forms so found, but a film with no such start may have missed as much. One-shot gaps are wider than self-consistent ones by 10% in TiO2, 32% in CeO2, and within 5% of them in our other compounds that had both."], "members": [{"member": "2 layers", "r²SCAN+rVV10": 1.89, "one-shot HSE06": 2.94, "HSE06": 2.91}, {"member": "3 layers", "r²SCAN+rVV10": 1.87, "one-shot HSE06": 2.9, "HSE06": 2.87}, {"member": "4 layers", "r²SCAN+rVV10": 1.75, "one-shot HSE06": 2.78}, {"member": "6 layers", "r²SCAN+rVV10": 1.68, "one-shot HSE06": 2.71}, {"member": "8 layers", "r²SCAN+rVV10": 1.65, "one-shot HSE06": 2.69}, {"member": "10 layers", "r²SCAN+rVV10": 1.6, "one-shot HSE06": 2.64}], "agreement": {"margin": 0.05, "all methods": {"on_each_member's_sign": {"agree": 6, "disagree": 0}, "on_each_pair's_order": {"agree": 12, "disagree": 0, "too_close_to_tell": 3}}, "one-shot HSE06 against r²SCAN+rVV10": {"on_each_member's_sign": {"agree": 6, "disagree": 0}, "on_each_pair's_order": {"agree": 12, "disagree": 0, "too_close_to_tell": 3}, "mean_difference": 1.04, "mean_absolute_difference_as_percent_of_the_mean_size": 59.6, "mean_absolute_difference_in_changes_between_members_as_percent_of_their_mean_size": 6.4}, "HSE06 against r²SCAN+rVV10": {"on_each_member's_sign": {"agree": 2, "disagree": 0}, "on_each_pair's_order": {"agree": 0, "disagree": 0, "too_close_to_tell": 1}, "mean_difference": 1.01, "mean_absolute_difference_as_percent_of_the_mean_size": 53.7, "mean_absolute_difference_in_changes_between_members_as_percent_of_their_mean_size": null}}}, {"quantity": "the crystal's ionisation energy through the film's faces, as their mean, in eV", "methods_and_checks": ["Single points, in VASP unless another code is named, on r²SCAN+rVV10 structures that the learned potential PET-MAD searched, at 0 K with static nuclei. One-shot HSE06 is HSE06's energy and levels on r²SCAN+rVV10's orbitals, without self-consistency. The crystals' ionisation energies in HSE06, one-shot or self-consistent, against 9 from photoemission on oxides and GaN: 7% off on average (our mark is 10%), and 3 are too large in size; the changes between them are 71% off (mark 50%), and 24 of 27 go the right way. This missed our marks. A search with twice the effort, from another seed, found a lower form, by over 0.02 J/m², in 0 of 40 bare films that keep their phase. The largest gain was 0.00 J/m², or 0% of their mean surface energy. The records give the forms so found, but a film with no such start may have missed as much. One-shot gaps are wider than self-consistent ones by 10% in TiO2, 32% in CeO2, and within 5% of them in our other compounds that had both."], "members": [{"member": "2 layers", "r²SCAN+rVV10": 8.77, "one-shot HSE06": 9.62, "HSE06": 9.63}, {"member": "3 layers", "r²SCAN+rVV10": 8.95, "one-shot HSE06": 9.8, "HSE06": 9.8}, {"member": "4 layers", "r²SCAN+rVV10": 8.95, "one-shot HSE06": 9.8}, {"member": "6 layers", "r²SCAN+rVV10": 8.93, "one-shot HSE06": 9.78}, {"member": "8 layers", "r²SCAN+rVV10": 8.9, "one-shot HSE06": 9.75}, {"member": "10 layers", "r²SCAN+rVV10": 8.89, "one-shot HSE06": 9.74}], "agreement": {"margin": 0.05, "all methods": {"on_each_member's_sign": {"agree": 6, "disagree": 0}, "on_each_pair's_order": {"agree": 7, "disagree": 0, "too_close_to_tell": 8}}, "one-shot HSE06 against r²SCAN+rVV10": {"on_each_member's_sign": {"agree": 6, "disagree": 0}, "on_each_pair's_order": {"agree": 7, "disagree": 0, "too_close_to_tell": 8}, "mean_difference": 0.85, "mean_absolute_difference_as_percent_of_the_mean_size": 9.6, "mean_absolute_difference_in_changes_between_members_as_percent_of_their_mean_size": 0.0}, "HSE06 against r²SCAN+rVV10": {"on_each_member's_sign": {"agree": 2, "disagree": 0}, "on_each_pair's_order": {"agree": 1, "disagree": 0}, "mean_difference": 0.855, "mean_absolute_difference_as_percent_of_the_mean_size": 9.7, "mean_absolute_difference_in_changes_between_members_as_percent_of_their_mean_size": 5.6}}}, {"quantity": "the mean surface stress, in N/m", "methods_and_checks": ["Single points, in VASP unless another code is named, on r²SCAN+rVV10 structures that the learned potential PET-MAD searched, at 0 K with static nuclei. One-shot HSE06 is HSE06's energy and levels on r²SCAN+rVV10's orbitals, without self-consistency. It hasn't been checked against measurements. A search with twice the effort, from another seed, found a lower form, by over 0.02 J/m², in 0 of 40 bare films that keep their phase. The largest gain was 0.00 J/m², or 0% of their mean surface energy. The records give the forms so found, but a film with no such start may have missed as much."], "members": [{"member": "2 layers", "r²SCAN+rVV10": -2.13}, {"member": "3 layers", "r²SCAN+rVV10": -1.94}, {"member": "4 layers", "r²SCAN+rVV10": -1.88}, {"member": "6 layers", "r²SCAN+rVV10": -1.87}, {"member": "8 layers", "r²SCAN+rVV10": -2.21}, {"member": "10 layers", "r²SCAN+rVV10": -1.65}]}]}